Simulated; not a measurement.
{"formula": "PbN2I2", "space_group": "C2/m", "property": "spin–orbit splittings at the band edges", "method": {"name": "r²SCAN with spin–orbit coupling", "program": "dft", "known_error": "In our tests on 11 semiconductors with no atom heavier than tellurium, r²SCAN's split-off energies were typically 5% under the measured ones (in Carrier and Wei, arXiv:cond-mat/0403409), while its gaps are usually too narrow, and its spin splittings have had only one test against measurement (Sakano et al., arXiv:1205.3005)."}, "notes": ["The bands, and so the gap, were made self-consistent with spin–orbit coupling, with no atom moved.", "The crystal has an inversion, which with time reversal keeps every level twofold, so no band's spins are split.", "Coordinates of k are in the reciprocal axes of the conventional cell.", "The remaining notes are on the crystal's structure and ground state.", "Without spin–orbit coupling, the gap in r²SCAN+rVV10 of a halide of Tl or Pb is typically about 10% too narrow.", "With spin–orbit coupling a gap in r²SCAN+rVV10 is usually too narrow, so it needn't be nearer the real one than the gap without."], "caution": "The crystal's structure or ground state is in some doubt; see the notes after the results.", "structure": {"cell": {"a": 7.828, "b": 4.553, "c": 9.956, "beta": 91.01}, "sites": [["Pb", "2a", 0, 0, 0], ["N", "4i", 0.069, 0, 0.51], ["I", "4i", 0.3386, 0, 0.1905]], "relaxed_in": "r²SCAN+rVV10", "starting_structure": "a calculated one from the Alexandria database"}, "values": {"r²SCAN_gap_without_the_coupling_eV": 2.98, "r²SCAN_gap_with_the_coupling_eV": 2.12, "valence_top_at": "near k = (0, 0.19, 0.02)", "conduction_bottom_at": "zone-boundary point k = (0, 0, 0.5)", "valence_spin_splitting_meV": 0, "valence_spin_splitting_coefficient_α_eV_Å": 0, "conduction_spin_splitting_meV": 0, "conduction_spin_splitting_coefficient_α_eV_Å": 0}, "ground_state": {"method": "r²SCAN+rVV10", "program": "dft", "energy_above_hull_meV_per_atom": 16, "magnetic_order": "none"}, "notes_on_the_results": {"notes": ["Without the coupling, the conduction edge at the zone-boundary point k = (0, 0, 0.5) has three levels within 843 meV. With it, the second pair of levels there lies 1.50 eV higher than the first, and the third 2.13 eV higher. The closest fit to one threefold level has a split-off energy of 1.67 eV. That doesn't count as a value, since levels so far apart may be unrelated, and fit by chance.", "Without the coupling, the valence edge isn't a threefold level that lies clear of the other bands, so it gets no split-off energy.", "The remaining notes are on the crystal's structure and ground state.", "The crystal's relaxation moved far from the starting structure."]}, "run_times": {"this_property": ["r²SCAN single point, 2 runs (5 atoms): 8 s (50 k-points) and 17 s (216 k-points) on 4 vCPUs (Intel Xeon).", "r²SCAN single point with band energies, 3 runs (5 atoms, 50 k-points): from 8 s (bands at 20 k-points) to 15 s (bands at 104 k-points) on 4 vCPUs (Intel Xeon), summing to 36 s.", "r²SCAN+SOC single point with band energies (5 atoms, 50 k-points, with a search for the band edges over many further k-points): 7 s on 16 vCPUs (Intel Xeon).", "Together these used 5.9 vCPU-minutes."]}}